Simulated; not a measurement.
{"formula": "BaCuBi", "space_group": "P6_3/mmc", "property": "relaxed structure and formation energy", "method": {"name": "r²SCAN+rVV10", "program": "dft", "known_error": "On compounds with a large volume per atom in our tests, it missed measured formation enthalpies by 0.06 eV per atom and volumes by 1.7% on average."}, "notes": ["A learned potential took the relaxation's first steps, and DFT finished it. No distortion of lower symmetry was looked for, except any that an order of spins or orbitals brings, so the crystal may be unstable against one.", "The hull is built from a list of measured and predicted phases of these elements, in the same method. Most of those were relaxed by a learned potential and then loosely by DFT, which in a few left the potential's cell as it was.", "In our tests the cohesive energies of 22 transition metals missed by 0.4 eV per atom on average, and a compound carries its elements' errors in proportion.", "Without spin–orbit coupling, which lowers free atoms of Tl, Pb, Bi and Po, the cohesive energy is too high.", "The formation energy is relative to bcc Ba, fcc Cu and rhombohedral Bi.", "Our list of phases has no other structure of this formula, so none was compared."], "caution": "Some of these results are doubtful; see the notes after them.", "values": {"formation_energy_eV_per_atom": -0.675, "energy_above_hull_meV_per_atom": 62, "cohesive_energy_eV_per_atom": 3.64, "band_gap_eV": 0.0, "states_at_fermi_level_per_eV_per_atom": 0.04, "unenhanced_sommerfeld_coefficient_mJ_per_K2_per_mol_of_atoms": 0.08, "density_g_per_cm3": 7.5, "volume_Å3_per_atom": 30.25, "magnetic_order": "none", "formation_energy_with_spin_orbit_eV_per_atom": -0.655, "band_gap_with_spin_orbit_eV": 0.0, "states_at_fermi_level_with_spin_orbit_per_eV_per_atom": 0.07, "dimensions_of_bonding": 3, "is_polar": false, "nearest_neighbours_Å": {"Cu–Bi": 2.71, "Ba–Cu": 3.61}, "neighbours": {"Ba": "6 Cu at 3.61 Å and 6 Bi at 3.61 Å", "Cu": "3 Bi at 2.71 Å and 6 Ba at 3.61 Å", "Bi": "3 Cu at 2.71 Å and 6 Ba at 3.61 Å"}, "lowest_mixture_of_other_formulas": [{"formula": "Ba11Bi10", "space_group": "Immm", "share_of_atoms": 0.538, "formation_energy_eV_per_atom": -1.142, "structure_is_by_analogy": true}, {"formula": "Cu", "share_of_atoms": 0.333}, {"formula": "Ba2Bi3", "space_group": "Immm", "share_of_atoms": 0.128, "formation_energy_eV_per_atom": -0.952, "structure_is_from": "the Materials Project"}], "energy_above_that_mixture_meV_per_atom": 62}, "measured": ["Measured at an unlisted temperature: a = 4.726 Å and c = 9.438 Å (Merlo et al., Journal of the Less-Common Metals 166, 319, 1990; COD 1527798). The relaxed volume is 0.6% smaller.", "Measured: volume 30.43 Å³/atom (diffraction)."], "structure": {"cell": {"a": 4.691, "c": 9.525}, "sites": [["Ba", "2a", 0, 0, 0], ["Cu", "2c", "1/3", "2/3", 0.25], ["Bi", "2d", "1/3", "2/3", 0.75]], "relaxed_in": "r²SCAN+rVV10", "before_relaxation": {"source": "a measured one from the Crystallography Open Database", "space_group": "P6_3/mmc", "cell": {"a": 4.726, "c": 9.438}, "sites": [["Ba", "2a", 0, 0, 0], ["Cu", "2c", "1/3", "2/3", 0.25], ["Bi", "2d", "1/3", "2/3", 0.75]]}}, "notes_on_the_results": {"notes": ["The values with spin–orbit coupling rest on a further run, with no atom moved. All the others leave it out. In our tests on four compounds of Pb, formation energies lay 0.12 eV per atom below measured enthalpies on average without the coupling, and 0.03 below with it. The coupling's change in the states at the Fermi level is only rough, above all near a band's edge, since its tetrahedra aren't corrected for the bands' curvature. The states vary steeply with energy near the Fermi level, so their average can be far from the density at that level itself.", "The states at the Fermi level are averaged over about 0.1 eV. Its bands overlap so little that this average may be what gives it most of them, so they and the Sommerfeld coefficient are only rough.", "The relaxed crystal is itself among the listed phases, one from the Materials Project, and the Materials Project or the COD lists a sample in its space group.", "No lower state came from starting with parallel spins.", "It has no gap, as the valence and conduction bands overlap, by at least 0.08 eV.", "With spin–orbit coupling it has no gap, as the valence and conduction bands overlap by at least 0.18 eV. Without it there is none, as they overlap by at least 0.08 eV. The two overlaps come from different k-points, so a change in them needn't all be the coupling's.", "Its bands, in r²SCAN+rVV10, touch or overlap only slightly, and that functional can close a real gap."]}, "run_times": {"relaxation_and_ground_state": ["r²SCAN+rVV10 single point, 5 runs (6 atoms): from 12 s (256 k-points, light settings) to 32 s (256 k-points, spin-polarised, light settings) on 4 vCPUs, summing to 1.8 min.", "r²SCAN+rVV10 relaxation (6 atoms, 256 k-points, 4 steps): 30 s on 4 vCPUs (AMD EPYC).", "r²SCAN+rVV10 single point with band energies, 2 runs (6 atoms, 324 k-points): 15 s (bands at 8 k-points) and 25 s (bands at 114 k-points) on 4 vCPUs (AMD EPYC).", "r²SCAN+rVV10 single point with band energies (6 atoms, 324 k-points, bands at 330 k-points): 9 s on 16 vCPUs (AMD EPYC).", "r²SCAN+rVV10 single point with density of states (6 atoms, 108 k-points, 864-point k-mesh for the density of states): 16 s on 4 vCPUs (AMD EPYC).", "r²SCAN+rVV10+SOC single point with density of states (6 atoms, 108 k-points, 864-point k-mesh for the density of states): 46 s on 16 vCPUs (Intel Xeon).", "r²SCAN+rVV10+SOC single point with band energies (6 atoms, 108 k-points, bands at 9 k-points): 79 s on 4 vCPUs (Intel Xeon).", "Together these used 33 vCPU-minutes."]}}